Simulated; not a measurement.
{"formula": "VSbO2", "space_group": "C2/m", "property": "magnetic ground state among collinear orders", "method": {"name": "r²SCAN+U (U = 1 eV on V)", "program": "dft", "known_error": "On oxides and halides with a U in our tests, it told rightly whether a magnet has a net moment or is an antiferromagnet in 158 of 184, missed measured ordered moments by 0.3 μB on average, and gave an order to 10 of 11 that really have none. Its competing phases and elements may have used any of our builds. Put on one zero, their energies agreed within 0.13 meV per atom in nine of ten, but about one magnetic run in fifty ended in another state."}, "notes": ["The moments are spins alone, and a site's is that within a sphere whose radius is about 0.4 of its atom's shortest bond.", "The values with spin–orbit coupling rest on a further run, with no atom moved and the spins started along c. All the others leave it out.", "The polarisation is averaged over about 0.1 eV.", "Moments that are too large can reverse the polarisation's sign, as they do in iron.", "With a U, an order of the d orbitals can distort a crystal far more than it really does."], "caution": "Some of these results are doubtful; see the notes after them.", "structure": {"cell": {"a": 5.568, "b": 3.063, "c": 6.753, "beta": 106.02}, "sites": [["V", "2a", 0, 0, 0], ["Sb", "2d", 0, 0.5, 0.5], ["O", "4i", 0.3868, 0, 0.1541]], "relaxed_in": "r²SCAN+U (U = 1 eV on V)", "starting_structure": "a calculated one from the Alexandria database"}, "values": {"magnetic_order": "ferromagnetic", "kind_of_order_is_decided_in_this_method": false, "net_moment_μB_per_formula_unit": 2.16, "magnetisation_T": 0.45, "site_moments_μB": {"V": 1.7}, "spin_polarisation_at_fermi_level_percent": 64, "with_spin_orbit": {"sizes_of_spin_moments_μB": {"V": 1.69}, "net_spin_moment_μB_per_formula_unit": 2.14}, "without_it_on_the_same_k_points": {"sizes_of_spin_moments_μB": {"V": 1.69}, "net_spin_moment_μB_per_formula_unit": 2.15}, "list_of_orders": [{"order": "parallel spins", "energy_meV_per_magnetic_atom": 0}, {"order": "spins opposed in none of the V–V pairs at 3.06 Å, none at 3.18 Å and all at 6.73 Å", "energy_meV_per_magnetic_atom": 1.9}, {"order": "spins opposed in none of the V–V pairs at 3.06 Å, half at 3.18 Å and half at 6.73 Å", "energy_meV_per_magnetic_atom": 2.0}, {"order": "spins opposed in none of the V–V pairs at 3.06 Å, all at 3.18 Å and all at 6.73 Å", "energy_meV_per_magnetic_atom": 7.1}, {"order": "spins opposed in all of the V–V pairs at 3.06 Å, half at 3.18 Å and half at 6.73 Å", "energy_meV_per_magnetic_atom": 30}]}, "ground_state": {"method": "r²SCAN+U", "program": "dft", "energy_above_hull_meV_per_atom": 183}, "notes_on_the_results": {"notes": ["By their coarse meshes of k-points, the list's energies can be several meV off.", "The crystal's relaxation began in space group R-3m with 4 atoms in the primitive cell, and didn't keep that symmetry.", "The magnetic order is undecided, since the lowest states are too close to rank with confidence. One of them has opposed spins and no net moment, and the values are for another.", "This is the lowest state found from 11 collinear starts. The list's distances and energies, per V, are from rougher runs with fewer k-points, on the structure relaxed from parallel spins. With the two compared states relaxed and with the full k-points, the best other state (spins opposed in none of the pairs at 3.06 Å, half at 3.18 Å and half at 6.73 Å) lies 0.4 meV per V higher. The list leaves out further states, from +12.9 up.", "The electrons with a U may settle in several states, and this is the lowest that a search found in this cell. The orbitals with a U have less symmetry than the starting structure, and the atoms were free to follow. A run that starts from free atoms' orbitals, with high parallel spins, ends instead in another metallic state. That lies 5 meV per atom above the lowest state that a search of the orbitals finds, with both on a starting guess that a learned potential had relaxed and DFT hadn't.", "The crystal comes out as a metal with its U, which suits insulators: a U favours moments, and an order of charges or orbitals that would open a gap can be missed."]}}